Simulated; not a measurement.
{"title": "Diffusion of Sb through Cu, by vacancies", "series": ["Guests in Cu, on the host's site", "Sb in elemental metals, on the host's site"], "method": "Plane-wave PAW DFT in our DFT code, in a neutral periodic cell of the ideal crystal, of fixed size, at 0 K, with no zero-point energy or spin–orbit coupling. The learned potential PET-MAD-S 1.6 proposed starting structures, and gives none of the values. r²SCAN relaxed them with quicker settings: a 2×2×2 k-mesh, a smearing of 0.2 eV, coarser grids, larger cores for a host's late metals, and plane waves that fade out around 390 eV. r²SCAN's energies are single points at those structures, on a 6×6×6 mesh (interpolated from a coarser one) with that cutoff at 450 eV and a search for lower electronic and magnetic states, and are extrapolated from a smearing of 0.1 eV to none. PBEsol, RPBE and optB86b-vdW gave single points on the coarse mesh, with spin only where r²SCAN has moments and with those structures stretched to each one's own lattice, and take r²SCAN's correction for the mesh.", "search": "The potential found 3 forms and tried 19 paths between them. r²SCAN then made 4 relaxations, screened the saddles that could matter by single points, and made 4 climbing-image elastic bands, from bent starts. No saddle's vibrations were calculated. The search allows one vacancy, within 4.6 Å of the guest, and at most one host atom on a wrong site, so it leaves out clusters of vacancies. This is diffusion through the perfect lattice, while in a real film grain boundaries are often much faster.", "definitions": "The migration barrier is the highest saddle of the lowest path found on which the guest can travel without end, over the defect's lowest form. The pair has to travel as a whole, so the vacancy must also get round the guest, or leave it and come back. A binding energy is positive where the two attract. The activation energies are the highest saddle over the lone guest on its site, with and without the cost of making the vacancy, and hold at low temperature while few guests are paired. But where a vacancy costs less than the binding energy, most guests on these sites are paired in equilibrium, so the one with equilibrium vacancies counts from the pair, and equals the migration barrier. Clusters aren't allowed for. A guest that prefers another sort of site has to pay that difference too. A removed host atom joins the host. A relaxation volume is by how much the defect would swell a free crystal, and directions are on the conventional cell's three axes.", "known_errors": "Against measurements, the main method's activation energies were 7% off on average (0.23 eV, and at worst 32% too low, for Pt in Pt) for self-diffusion in 9 metals, and 6% off on average (0.22 eV, and at worst 17% too high, for Al in Zr) for 14 solutes in Ni, W, Ti and Zr. Differences between guests in one host were off by 0.28 eV, which is 74% of their mean size, and 10 of the 11 over 0.3 eV had the right sign. That misses our mark for the differences. The barrier wasn't checked apart from the other terms. In tests, a final mesh 1.6 times as dense moved 9 barriers by 0.01 eV on average (0.4% of their size, and 0.03 eV at most), and 21 vacancies' formation energies by 0.03 eV on average (1.4% of their size, and 0.13 eV at most). Cells of twice the size moved 14 barriers by 0.09 eV on average (3.0% of their size, and 0.39 eV at most), and 12 vacancies' formation energies by 0.07 eV on average (2.3% of their size, and 0.29 eV at most). VASP in our DFT code's place moved 7 barriers by 0.01 eV on average (0.3% of their size, and 0.02 eV at most), and 4 vacancies' formation energies by 0.01 eV on average (0.3% of their size, and 0.02 eV at most). The search can miss a lower path or form. Of 53 routes that a test searched again, twice as hard and with other potentials, 4 ended with a saddle or a resting form over 0.1 eV lower, and 2 with one that much higher, by up to 23% of the barrier. Binding energies are less sure in proportion. The denser mesh moved 7 of them by 0.03 eV on average (9% of their size, and 0.06 eV at most), and the larger cells moved 10 by 0.04 eV (10%, and 0.14 eV at most).", "host": {"name": "Cu", "structure": "face-centred cubic", "space_group": "Fm-3m (225)", "r²SCAN lattice constants, Å": [3.576, 3.576, 3.576], "r²SCAN bulk modulus, GPa": 162, "supercell": "108 sites, at least 10.73 Å from their images"}, "values": {"migration barrier, eV": {"r²SCAN": 0.9, "PBEsol": 0.9, "RPBE": 0.75, "optB86b-vdW": 0.82}, "vacancy's formation energy, eV": {"r²SCAN": 1.16, "PBEsol": 1.25, "RPBE": 0.96, "optB86b-vdW": 1.14}, "activation energy with equilibrium vacancies, eV": {"r²SCAN": 1.62, "PBEsol": 1.7, "RPBE": 1.36, "optB86b-vdW": 1.55}, "binding energy of the lowest pair, eV": {"r²SCAN": 0.44, "PBEsol": 0.46, "RPBE": 0.36, "optB86b-vdW": 0.41}, "activation energy at a fixed concentration of vacancies, eV": {"r²SCAN": 0.46, "PBEsol": 0.45, "RPBE": 0.39, "optB86b-vdW": 0.41}, "r²SCAN binding energy of a pair 4.38 Å apart, partly with the quicker settings, eV": 0.02, "the path's highest hop that moves the guest": {"in which": "the guest moves 2.17 Å", "its top over the lowest pair, eV": {"r²SCAN": 0.56, "PBEsol": 0.5, "RPBE": 0.47, "optB86b-vdW": 0.46}}, "directions": "That barrier is for travel in all three dimensions.", "agreement": "r²SCAN, PBEsol, RPBE and optB86b-vdW put the migration barrier from 0.75 to 0.90 eV, a spread of 17% of r²SCAN's value."}, "rates": {"about": "Each is log₁₀ of a rate in s⁻¹, as ν exp(−E/kT) with that functional's energy. ν is 3.4 THz, the frequency in a sine-shaped well of the limiting hop's r²SCAN height, length and mass. That leaves out the entropy and the number of equivalent hops, which can add two or more decades, and an error of 0.1 eV is 0.75 decades at 400 °C.", "one pair's passages over the highest saddle": {"100 °C": {"r²SCAN": 0.4, "PBEsol": 0.3, "RPBE": 2.4, "optB86b-vdW": 1.5}, "400 °C": {"r²SCAN": 5.8, "PBEsol": 5.8, "RPBE": 6.9, "optB86b-vdW": 6.4}, "800 °C": {"r²SCAN": 8.3, "PBEsol": 8.3, "RPBE": 9.0, "optB86b-vdW": 8.7}}, "one guest atom's, with equilibrium vacancies": {"100 °C": {"r²SCAN": -9.3, "PBEsol": -10.4, "RPBE": -5.8, "optB86b-vdW": -8.4}, "400 °C": {"r²SCAN": 0.4, "PBEsol": -0.2, "RPBE": 2.4, "optB86b-vdW": 1.0}, "800 °C": {"r²SCAN": 4.9, "PBEsol": 4.6, "RPBE": 6.2, "optB86b-vdW": 5.3}}}, "the lowest form, in r²SCAN": {"form": "The guest is on a site of Cu, 0.18 Å from its centre. Empty site: Cu (2.3 Å from the guest).", "guest's nearest atoms' distances, Å": {"Cu": [2.56, 2.56, 2.56, 2.56, 2.61, 2.61, 2.69, 2.69, 2.69, 2.69, 2.72]}, "guest's Bader charge, e": 0.12, "guest's Bader volume, Å³": 18.9, "guest's moment, μB": 0.0, "relaxation volume, Å³": 7.1, "atoms around the guest (x y z from it, Å)": "Cu 1.73 -1.88 -0.13; Cu -0.13 1.88 1.73; Cu 1.73 1.88 -0.13; Cu -0.13 -1.89 1.73; Cu -1.96 0.00 1.73; Cu 1.73 0.00 -1.96; Cu -0.12 -1.83 -1.96; Cu -1.96 1.83 -0.12; Cu -0.12 1.83 -1.96; Cu -1.96 -1.83 -0.12; Cu -1.92 0.00 -1.93; Cu -0.11 0.00 3.44; Cu 3.45 0.00 -0.11"}, "the highest saddle, in r²SCAN": {"on a hop in which": "an atom of Cu moves 2.42 Å", "that atom's nearest atoms' distances, Å": {"Cu": [2.33, 2.34, 2.35, 2.36, 2.7, 2.74, 2.76, 2.78]}, "guest's nearest atoms' distances, Å": {"Cu": [2.56, 2.57, 2.57, 2.59, 2.62, 2.63, 2.66, 2.68, 2.69, 2.69, 2.7, 3.15]}, "guest's Bader charge, e": 0.12, "guest's Bader volume, Å³": 18.3, "guest's moment, μB": 0.0, "relaxation volume, Å³": 8.9, "atoms around the guest (x y z from it, Å)": "Cu 1.77 -1.85 -0.04; Cu -0.11 1.87 1.75; Cu 1.76 1.88 -0.10; Cu -0.25 -1.91 1.73; Cu 1.76 0.00 -1.94; Cu -1.98 0.02 1.73; Cu -0.08 -1.82 -1.94; Cu -1.93 1.85 -0.11; Cu -0.08 1.84 -1.95; Cu -1.96 -1.83 -0.13; Cu -1.89 0.01 -1.93; Cu 1.69 -0.83 2.52; Cu 3.49 0.00 -0.08"}, "path": {"about": "Energies here are r²SCAN's with the quicker settings, over form A, which is the lowest with the final ones. These hops can be repeated without end, and each round advances the guest by 1.26 Å along [0 1 -1] on average.", "forms": {"A": {"energy, eV": 0.0, "form": "The guest is on a site of Cu, 0.18 Å from its centre. Empty site: Cu (2.3 Å from the guest)."}, "B": {"energy, eV": 0.42, "form": "The guest is on a site of Cu, 0.02 Å from its centre. Empty site: Cu (4.4 Å from the guest)."}}, "hops": [{"from": "A", "to": "B", "in which": "an atom of Cu moves 2.42 Å", "top, eV": 0.91}, {"from": "B", "to": "A", "in which": "an atom of Cu moves 2.42 Å", "top, eV": 0.91}, {"from": "A", "to": "A", "in which": "the guest moves 2.17 Å", "top, eV": 0.62}]}, "run_times": ["r²SCAN relaxation of the perfect supercell, in our DFT code (108 atoms): 44 s on 16 vCPUs (AMD EPYC).", "r²SCAN single points at the full cutoff, on the fine mesh with a search for lower electronic states, and on the coarse mesh, in our DFT code, 2 runs (107 to 108 atoms): 1,028 to 1,082 s each on 16 vCPUs (AMD EPYC).", "single points in PBEsol, RPBE, optB86b-vdW, in our DFT code, 2 runs (107 to 108 atoms): 155 to 160 s each on 8 vCPUs (AMD EPYC).", "relaxations of a reference crystal or molecule in each functional, in our DFT code, 4 runs (1 to 6 atoms): 7 to 57 s each on 8 vCPUs (AMD EPYC).", "a search for forms and paths with the learned potential PET-MAD-S 1.6, which only proposes structures (107 atoms): 281 s on 8 vCPUs (AMD EPYC).", "a stretch of the search for the lowest path, which is many r²SCAN relaxations and elastic bands, in our DFT code (107 atoms): 62 s on one H100.", "r²SCAN single points at the full cutoff, on the fine mesh with a search for lower electronic states, and on the coarse mesh, in our DFT code, 5 runs (107 to 108 atoms): 37 to 52 s each on one H100.", "single points in PBEsol, RPBE, optB86b-vdW, in our DFT code, 2 runs (107 to 108 atoms): 16 to 25 s each on one H100.", "a search for single sites' forms with the learned potential PET-MAD-S 1.6, which only proposes structures, 2 runs (107 to 108 atoms): 71 to 131 s each on 4 vCPUs (AMD EPYC, Intel Xeon).", "r²SCAN relaxations of one site, in our DFT code, 2 runs (107 to 108 atoms): 48 to 51 s each on 8 vCPUs (AMD EPYC)."]}